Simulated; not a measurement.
{"material": "amorphous Zr₄₄Hf₂₅Ti₂₅Ta₆ oxide", "nominal_atomic_percent": {"Hf": 8.25, "O": 67.0, "Ta": 1.98, "Ti": 8.25, "Zr": 14.52}, "how_its_cells_were_made": "The learned potential PET-MAD-S 1.6 cooled 6 melts of about 98 atoms (starting temperature 4100 to 4500 K) at 91 to 290 K/ps, with its pressure corrected to DFT's, to 45% of their starting temperature, and then to 300 K in a few ps. VASP, in r²SCAN+rVV10 without spin, then relaxed each glass's atoms and volume at 0 K. Springs kept the hot anions from pairing. So fast a quench leaves more disorder than a real glass has, and the composition may really crystallise or unmix.", "cell": "Number 5 of 6. One cell's values scatter about the glass's.", "atoms_in_the_cell": {"Hf": 8, "O": 65, "Ta": 2, "Ti": 8, "Zr": 14}, "structure": {"method": "A learned potential's quench, last relaxed in r²SCAN+rVV10 by our DFT code.", "cubic_cell_side_angstrom": 10.623, "positions_angstrom": {"Hf": [[4.05, 4.56, 0.74], [3.94, 6.08, 3.74], [7.52, 1.89, 8.08], [7.29, 6.94, 6.25], [6.3, 9.34, 3.34], [8.74, 3.83, 2.47], [9.61, 3.8, 6.6], [9.83, 10.49, 2.73]], "O": [[8.28, 0.81, 9.79], [5.81, 5.71, 0.26], [3.6, 3.89, 9.52], [8.84, 5.72, 6.83], [0.07, 3.24, 0.45], [9.66, 8.9, 9.74], [2.22, 2.8, 7.71], [7.89, 2.6, 6.21], [6.57, 10.4, 5.09], [0.93, 7.4, 6.94], [2.54, 2.33, 4.0], [8.62, 3.53, 8.46], [3.69, 6.44, 1.62], [1.13, 7.18, 9.47], [3.01, 1.05, 9.49], [8.87, 1.52, 1.71], [7.59, 7.79, 4.49], [5.97, 8.43, 6.85], [0.37, 1.72, 9.16], [5.24, 2.89, 1.08], [2.78, 2.97, 1.45], [1.34, 10.27, 3.59], [8.87, 5.8, 2.27], [4.96, 2.24, 4.81], [0.04, 3.46, 2.98], [8.62, 8.1, 7.49], [3.72, 6.76, 7.88], [1.87, 5.21, 3.13], [3.28, 5.17, 5.52], [4.42, 4.38, 2.92], [5.8, 1.02, 7.42], [10.49, 1.79, 6.58], [0.56, 10.04, 6.56], [5.62, 6.02, 5.4], [4.34, 9.85, 4.18], [1.89, 5.02, 0.34], [6.19, 0.83, 2.67], [9.06, 1.03, 4.27], [0.27, 4.75, 8.21], [6.77, 8.59, 9.55], [7.1, 3.16, 3.22], [6.24, 2.99, 9.19], [2.55, 8.97, 1.11], [5.55, 0.67, 10.21], [2.85, 8.92, 6.35], [0.23, 0.16, 0.85], [3.54, 0.51, 1.84], [5.52, 7.33, 3.04], [9.21, 4.4, 4.65], [4.32, 7.94, 10.17], [8.42, 0.09, 7.3], [0.02, 6.8, 4.44], [1.77, 9.57, 9.05], [4.66, 3.63, 7.03], [7.86, 3.59, 0.59], [8.15, 9.37, 2.46], [8.77, 6.14, 9.76], [10.49, 8.45, 1.97], [3.31, 1.0, 6.67], [5.24, 9.2, 1.5], [2.63, 7.86, 3.81], [9.89, 9.31, 4.55], [4.31, 9.46, 8.34], [0.93, 4.09, 5.74], [6.21, 6.06, 8.01]], "Ta": [[2.92, 9.65, 2.89], [8.22, 9.43, 8.79]], "Ti": [[2.33, 8.08, 7.95], [5.17, 7.31, 1.16], [1.38, 3.98, 1.79], [9.97, 1.54, 0.08], [0.38, 4.91, 4.28], [9.68, 0.31, 5.89], [4.62, 5.42, 6.82], [5.28, 7.82, 8.57]], "Zr": [[6.9, 1.77, 4.62], [4.79, 10.15, 6.31], [6.79, 1.72, 0.86], [1.42, 3.68, 9.41], [4.24, 2.21, 2.86], [10.06, 6.64, 8.35], [4.39, 2.19, 8.59], [4.01, 10.08, 10.46], [7.36, 4.81, 9.67], [1.57, 0.74, 7.83], [9.15, 7.5, 3.21], [1.09, 8.47, 5.17], [0.8, 8.67, 0.17], [2.99, 3.03, 5.74]]}}, "density": {"method": "The volume that VASP's r²SCAN+rVV10 gave after the learned potential's quench.", "known_error": "It was 4% from the measured density (root mean square) in 45 oxide glasses and dense films.", "g_per_cm3": 6.22}, "thermal_conductivity": {"method": "Calculated by the harmonic theory of Allen and Feldman, in r²SCAN+rVV10 without spin, by our plane-wave PAW DFT code. That relaxed the cell's atoms again at its volume, to 0.003 eV/Å, and found its force constants by perturbation theory, at 500 eV and Γ. They were interpolated to 4×4×4 wavevectors, with the long-ranged forces of the Born charges. A mode's diffusivity sums its couplings to the others by the heat flux, and we gave that sum's delta function a Gaussian's standard deviation of 1.2 meV, which is four spacings of the lower half of the modes. The modes have Bose–Einstein statistics, and the structure is frozen at every temperature. Anharmonicity, the long free paths of sound waves, any electrons' heat and a film's interfaces are left out.", "known_error": "It usually reads low, and it failed its check on films. For about 55 bulk oxide glasses at room temperature, it gave a median 0.8 of the measured value, and 0.65 to 1.1 for eight in ten. About a quarter of those were measured as diffusivities, which we multiplied by our own heat capacities. For 19 oxide and nitride films the median was 0.8 too, but that range was 0.5 to 1.6, and it predicted the changes between one laboratory's films no better than assuming none. In–Zn and In–Ga–Zn oxides read 0.45 to 0.75, and no oxide of Hf or Zr could be checked. Other temperatures are nearly unchecked, and the cold values can be much lower still, as Si₃N₄'s was at 100 K.", "at_300_k_w_per_m_k": 0.876, "along_x_y_and_z_at_300_k_w_per_m_k": [0.869, 0.839, 0.919], "by_temperature_w_per_m_k": {"100 K": 0.404, "150 K": 0.58, "200 K": 0.711, "250 K": 0.807, "300 K": 0.876, "400 K": 0.963, "500 K": 1.01, "600 K": 1.04}}, "dielectric_response": {"method": "Perturbation theory in r²SCAN+rVV10 by our DFT code, on a shifted 2×2×2 mesh, with the ions' part from the harmonic modes at Γ. One soft mode can dominate that part in a cell.", "known_error": "These weren't themselves checked against measurements. In 356 oxide cells both constants were a median 2% above those of a method in VASP, whose static constant erred by about 25% against measured oxides. That one was 1.6 to 1.8 times too high for five of nine films with much La or Zr, and only 0.4 to 0.6 of the four highest measured constants, those of Nb₂O₅, SrTa₂O₆, LaLuO₃ and a bismuth borate.", "electronic_dielectric_constant": 4.66, "static_dielectric_constant": 20.9, "mean_born_charges_e": {"Hf": 5.14, "O": -2.51, "Ta": 5.63, "Ti": 4.61, "Zr": 5.3}}, "notes_on_the_results": {"remarks": ["1 of the 6 melts showed Bragg peaks at first, and ended amorphous only when cooled again, faster."]}, "run_times": ["r²SCAN+rVV10 relaxation, perturbation theory with a field and Allen–Feldman sums in our DFT code (97 atoms): 626 s on 16 vCPUs (AMD EPYC)."]}